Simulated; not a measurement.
{"formula": "V2O5", "space_group": "Pmmn", "property": "vacancy", "of": {"defect": "V vacancy", "charge": 0}, "method": {"name": "r²SCAN+rVV10 supercell, relaxed in a fixed cell", "program": "dft", "known_error": "In 25 pure metals the vacancy's energy was 0.3 eV from the measured one on average and up to 1.1 eV off, and five vacancies other than O's in compounds with a gap were 0.2 to 1.1 eV too low; no alloy or metallic compound was checked, and of magnetic compounds only two oxides, whose O vacancies were 0.3 and 0.9 eV too high."}, "notes": ["It is in a supercell of 112 atoms that repeats every 11.0 Å.", "In the compound the chemical potential of V is at most its element's, and wherever it is lower, the vacancy costs less by as much.", "Only the neutral defect was calculated, though in a crystal with a gap a charged one may cost less.", "The remaining notes are on the crystal's structure and ground state.", "A real form can lie above another if it is made at high pressure or temperature. DFT can also misrank two forms, as r²SCAN puts rutile above anatase, and hcp Co above bcc.", "In our tests on thirteen oxides of pentavalent V, the gap in r²SCAN was from 13% narrower than the measured one to 30% wider, and more often wider."], "caution": "The crystal's structure or ground state is in some doubt; see the notes after the results.", "values": {"formation_energy_with_its_atom_put_in_its_element_eV": 11.52, "the_same_with_no_atom_moved_eV": 16.37, "element_as": "bcc V (space group Im-3m)", "change_of_net_moment_muB": 1.0}, "structure": {"origin_choice": 2, "cell": {"a": 3.535, "b": 11.563, "c": 4.222}, "sites": [["V", "4e", 0.25, 0.1018, 0.1119], ["O", "2a", 0.25, 0.25, 0.0065], ["O", "4e", 0.25, 0.1032, 0.4852], ["O", "4e", 0.25, 0.5687, 0.9962]], "relaxed_in": "r²SCAN+rVV10", "starting_structure": "a measured one from the Crystallography Open Database"}, "ground_state": {"method": "r²SCAN+rVV10", "program": "dft", "energy_above_hull_meV_per_atom": 13, "magnetic_order": "none"}, "notes_on_the_results": {"notes": ["Relaxing moves the nearest atoms: 4 O by between 0.57 Å inwards and 0.07 Å outwards. That counts only the distance from the site, and the whole move is up to 1.79 Å. The distances that shorten by 0.4 Å or more, to under 3.6 Å, are 1 O–O from 2.64 to 1.29 Å, 1 O–O from 2.72 to 1.43 Å, 1 O–V from 3.87 to 2.91 Å, 1 O–V from 3.76 to 3.04 Å, 1 O–V from 3.89 to 3.29 Å, 1 O–V from 3.95 to 3.51 Å and 5 more, which may include new bonds.", "The crystal's gap in r²SCAN+rVV10 is 2.05 eV, and the vacancy leaves 1.0 empty states in it, about 1.5 eV above the valence band.", "A learned potential (PET-OMat) gave DFT its first guess. It also pushed the atoms around this vacancy to look for other minima, and the lowest that it reached in that way led DFT to the form that counts. Such a search can miss a still lower one. Six further starting structures for DFT had a new bond or two between the vacancy's anions. Those gave no clearly lower form. Also relaxed: the same site from a starting structure with bonded anions, 0.17 eV higher (its largest move is O's 1.69 Å and its shortest new contact is O–O at 1.18 Å); the same site from its first guess, 0.44 eV higher (its largest move is O's 1.13 Å and its shortest new contact is O–O at 1.20 Å); the same site from a starting structure with bonded anions, 1.31 eV higher (its largest move is O's 1.18 Å, its shortest new contact is O–O at 1.26 Å and its highest filled level lies about 1.4 eV above the valence band); the same site from a starting structure with bonded anions, 1.52 eV higher; the same site from a starting structure with bonded anions, 2.11 eV higher.", "The remaining notes are on the crystal's structure and ground state.", "The crystal's relaxation began in space group Pmn2_1 with 14 atoms in the primitive cell, and ended within 0.03 Å of the higher symmetry of space group Pmmn.", "The crystal lies 13 meV per atom above another structure of this formula, one from our own calculations in space group P4/n."]}, "run_times": {"this_property": ["The learned potential PET-OMat, relaxations of a supercell with a vacancy (111 atoms, 1 defect position): 6.6 min on 16 vCPUs (AMD EPYC).", "r²SCAN+rVV10 relaxation in a fixed cell, 19 runs (4 k-points): from 41 s (112 atoms, 6 steps) to 2.6 min (111 atoms, spin-polarised, 11 steps) on 16 vCPUs (AMD EPYC), summing to 32 min.", "r²SCAN+rVV10 single point, 20 runs (111 atoms, spin-polarised): from 29 s (4 k-points) to 2.5 min (16 k-points) on 16 vCPUs (AMD EPYC), summing to 18 min.", "r²SCAN+rVV10 single point, 2 runs (14 atoms): 7 s (32 k-points) and 13 s (128 k-points) on 4 vCPUs (AMD EPYC).", "Together these used 15 vCPU-hours.", "Its runs, timed or not, include those on the perfect crystal, but not any shared ones behind its element's energy."]}}